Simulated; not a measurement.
{"formula": "AgGa5Al6", "space_group": "C2/m", "property": "electric field gradients and quadrupole couplings", "method": {"name": "r²SCAN", "program": "dft", "known_error": "In our tests on 74 crystals, 83 quadrupole couplings of various elements lay typically 10% from the measured ones, and within 25% four times in five, though small ones can be far off."}, "notes": ["The gradients are for atoms at rest. Vzz is the tensor's principal value of largest size. A coupling is the size of eQVzz/h, for the isotope's tabulated quadrupole moment Q (Stone, IAEA, INDC(NDS)-0833, 2021). A site's number counts its element's sites in the structure's order."], "caution": "Some of these results are doubtful; see the notes after them.", "structure": {"cell": {"a": 9.266, "b": 8.723, "c": 4.993, "beta": 100.35}, "sites": [["Ag", "2a", 0, 0, 0], ["Ga", "2d", 0, 0.5, 0.5], ["Ga", "4g", 0, 0.3317, 0], ["Ga", "4h", 0, 0.1653, 0.5], ["Al", "4i", 0.2522, 0, 0.7571], ["Al", "8j", 0.25, 0.1657, 0.2544]], "relaxed_in": "r²SCAN", "starting_structure": "a calculated one from the Alexandria database"}, "values": {"sites": {"Ag": {"Vzz_1e21_V_per_m2": -2.8, "asymmetry": 0.07}, "Ga1": {"Vzz_1e21_V_per_m2": -3.9, "asymmetry": 0.11, "isotope": "69Ga", "quadrupole_coupling_size_MHz": 16.1, "highest_NQR_line_MHz": 8.07}, "Ga2": {"Vzz_1e21_V_per_m2": -3.6, "asymmetry": 0.18, "isotope": "69Ga", "quadrupole_coupling_size_MHz": 14.9, "highest_NQR_line_MHz": 7.49}, "Ga3": {"Vzz_1e21_V_per_m2": -3.3, "asymmetry": 0.1, "isotope": "69Ga", "quadrupole_coupling_size_MHz": 13.7, "highest_NQR_line_MHz": 6.84}, "Al1": {"Vzz_1e21_V_per_m2": -0.48, "asymmetry": 0.73, "Vzz_axis": "at 79° to its shortest bond (to Ga)", "isotope": "27Al", "quadrupole_coupling_size_MHz": 1.7, "highest_NQR_line_MHz": 0.469}, "Al2": {"Vzz_1e21_V_per_m2": 0.54, "asymmetry": 0.76, "Vzz_axis": "at 37° to its shortest bond (to Ga)", "isotope": "27Al", "quadrupole_coupling_size_MHz": 1.9, "highest_NQR_line_MHz": 0.522}}}, "ground_state": {"method": "r²SCAN", "program": "dft", "energy_above_hull_meV_per_atom": 90, "magnetic_order": "none"}, "notes_on_the_results": {"notes": ["At Al1, a coarser mesh of k-points changes the gradient by 6%.", "By Löwdin's projections, Al1's p orbital along the axis of Vzz holds 0.69 electrons, and the two across it 0.64 each on average; Al2's p orbital along the axis of Vzz holds 0.63 electrons, and the two across it 0.66 each on average. These counts move charge from anions to cations, so they compare only between sites with like neighbours, and to about 0.03 electron. In our tests an imbalance of under 0.2 electron followed the gradient poorly.", "At Ag, Ga1, Ga2 and Ga3, a coarser mesh of k-points may change the gradient by up to a quarter, or by 0.04 × 10²¹ V/m² where it is small."]}, "run_times": {"this_property": ["r²SCAN single point with electric field gradients, 2 runs (12 atoms): 10 s (500 k-points) and 21 s (1,008 k-points) on 16 vCPUs (AMD EPYC).", "r²SCAN single point (12 atoms, 500 k-points): 14 s on 16 vCPUs (AMD EPYC).", "Together these used 12 vCPU-minutes."]}}